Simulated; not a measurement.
{"material": "amorphous Be₀.₆Ga₀.₄O₁.₂ on 4H-SiC", "family": "amorphous insulators on GaN and silicon carbide", "design": {"channel": "4H-SiC", "host": "Be", "guest": "Ga", "share": 0.4, "nitrogen": 0}, "what": "one cell of amorphous Be₀.₆Ga₀.₄O₁.₂", "formula": "Be36Ga24O72", "method": "Quenched from the melt with the learned potential PET-MAD, which also gave the vibrations, and relaxed with its cell in r²SCAN (our DFT code). The gap with vibrations is from one snapshot, so its difference from the gap at rest is noisy. A gap is at Γ. It passes over one filled level for every 20 anions, and up to as many empty ones that are spread over fewer than ten atoms. The optical permittivity is from r²SCAN in VASP.", "check_against_measurements": {"summary": "Barriers for holes were compared with 18 photoemission values from three groups, mostly of simple oxides on GaN. A change of insulator within one group's values was 0.63 eV off, against 1.03 eV for predicting no change, but among the metal oxides alone it was hardly better than predicting no change. Barriers for electrons failed the same check (1.6 eV off, no better than no change), and oxynitrides, the interface's own dipole and the other properties are unchecked.", "properties": {"barrier for holes": {"bar": "missed, with an error in a change of 0.63 eV, where 0.5 was allowed and predicting no change gives 1.03", "least_change_taken_as_resolved": "0.65 eV"}}, "failed": {"barrier for electrons": "an error in a change of 1.63 eV, against a bar of 0.50 and 1.60 for predicting no change"}}, "known_limit": "Against 12 measured cases on GaN and SiC, ten of this method's conduction edges were within about 0.8 eV, as often high as low. MgO's was about 3 eV too low, and that of an oxide of Al and Ti 1.5 eV too high. So a change in the barrier for electrons between insulators was no better than predicting none.", "caveats": ["By our own rule, a cell is partly crystallised if its cations' strongest Bragg peak is over half a perfect crystal's. Glassy ones have 0.15 to 0.4 of it, and some lie between.", "The hybrid's gaps of these glasses can miss those of real films by about 2 eV either way. Silica's is 9.9 eV against a measured 8.9 (Afanas'ev and Stesmans, 2000), and MgO's barriers on GaN are 2.3 eV for holes and 0.1 for electrons, against a measured 1.2 and 2.8 (Supardan and colleagues, 2019)."], "quench_ps": 15.3, "partly_crystallised": false, "density_g_cm3": 3.72, "optical_permittivity_zz": 2.911, "gap_ev": {"r2scan": 3.581, "hse06": 4.749, "dielectric_dependent_pbe0": 6.446, "dielectric_dependent_pbe0_with_vibrations": 6.194}, "cations": {"Be": {"anions_around": 3.556, "median_bond_angstrom": 1.591}, "Ga": {"anions_around": 4.208, "median_bond_angstrom": 1.868}}, "largest_force_left_ev_angstrom": 0.031, "structure_from_learned_potential": {"lattice_angstrom": [[11.212, 0.0, 0.0], [0.0, 11.212, 0.0], [0.0, 0.0, 11.212]], "sites_fractional": [["O", 0.9844, 0.9439, 0.3445], ["O", 0.8746, 0.7591, 0.6894], ["O", 0.8462, 0.7425, 0.3921], ["Be", 0.5529, 0.263, 0.9152], ["Be", 0.2457, 0.804, 0.0736], ["Ga", 0.5857, 0.9636, 0.7415], ["O", 0.4928, 0.9486, 0.8758], ["O", 0.146, 0.0014, 0.5662], ["Be", 0.7268, 0.2752, 0.5014], ["O", 0.7743, 0.3243, 0.3701], ["Be", 0.6972, 0.4041, 0.2893], ["Ga", 0.3099, 0.982, 0.6008], ["O", 0.5667, 0.4834, 0.6372], ["Be", 0.745, 0.0039, 0.1253], ["Ga", 0.7759, 0.1715, 0.3049], ["O", 0.5678, 0.7195, 0.962], ["Ga", 0.7658, 0.2784, 0.7801], ["Ga", 0.1842, 0.824, 0.794], ["O", 0.9807, 0.5499, 0.374], ["Be", 0.5027, 0.3804, 0.5685], ["Be", 0.9048, 0.0974, 0.5346], ["Be", 0.9668, 0.1163, 0.1064], ["O", 0.7273, 0.8981, 0.5512], ["Ga", 0.2617, 0.3948, 0.4225], ["O", 0.2212, 0.5543, 0.4081], ["O", 0.6692, 0.6399, 0.7553], ["Be", 0.2809, 0.3935, 0.6885], ["O", 0.9367, 0.1586, 0.2408], ["O", 0.3223, 0.0574, 0.7522], ["O", 0.4358, 0.6955, 0.7744], ["O", 0.2756, 0.828, 0.6624], ["O", 0.6104, 0.0873, 0.6341], ["O", 0.1223, 0.3513, 0.3285], ["O", 0.6233, 0.337, 0.8246], ["O", 0.7028, 0.911, 0.0297], ["Ga", 0.1518, 0.0156, 0.9624], ["O", 0.7956, 0.319, 0.6204], ["Be", 0.3728, 0.5749, 0.7858], ["Ga", 0.9625, 0.1934, 0.8649], ["Be", 0.6676, 0.5797, 0.6262], ["Ga", 0.5401, 0.2176, 0.1724], ["O", 0.4443, 0.4557, 0.4578], ["Be", 0.5206, 0.1565, 0.5554], ["Be", 0.5322, 0.4194, 0.7588], ["O", 0.5247, 0.3136, 0.0396], ["O", 0.0589, 0.6525, 0.5616], ["O", 0.0093, 0.4318, 0.6594], ["O", 0.8945, 0.8154, 0.9212], ["O", 0.995, 0.1985, 0.4952], ["Be", 0.397, 0.0495, 0.8846], ["O", 0.3858, 0.6849, 0.3083], ["Ga", 0.4411, 0.4542, 0.0248], ["Ga", 0.103, 0.5733, 0.6961], ["O", 0.5723, 0.3455, 0.2713], ["Be", 0.6196, 0.6, 0.1837], ["Be", 0.9055, 0.9971, 0.2522], ["O", 0.8102, 0.1377, 0.8487], ["O", 0.2783, 0.4288, 0.0254], ["Be", 0.2024, 0.3944, 0.9119], ["O", 0.103, 0.7672, 0.3737], ["O", 0.7323, 0.9124, 0.7824], ["Be", 0.0522, 0.0263, 0.6815], ["O", 0.6912, 0.1445, 0.163], ["O", 0.1225, 0.8865, 0.0684], ["Be", 0.5003, 0.5731, 0.5271], ["O", 0.5738, 0.2736, 0.5011], ["O", 0.0493, 0.1467, 0.0011], ["O", 0.486, 0.5621, 0.1399], ["Be", 0.3708, 0.633, 0.1841], ["Be", 0.5655, 0.6417, 0.8397], ["O", 0.0241, 0.5064, 0.164], ["O", 0.8116, 0.5548, 0.6081], ["Be", 0.7755, 0.8916, 0.9086], ["Ga", 0.1512, 0.5384, 0.0657], ["O", 0.2356, 0.3172, 0.807], ["Ga", 0.9647, 0.8431, 0.0628], ["O", 0.5644, 0.863, 0.3703], ["Ga", 0.0712, 0.2827, 0.6182], ["O", 0.4906, 0.8716, 0.6334], ["Ga", 0.3548, 0.214, 0.7652], ["O", 0.9292, 0.75, 0.1917], ["Be", 0.8743, 0.4341, 0.6229], ["Be", 0.1023, 0.6345, 0.4275], ["Be", 0.7051, 0.0321, 0.5481], ["O", 0.0977, 0.9615, 0.8153], ["O", 0.4699, 0.1695, 0.8723], ["O", 0.6224, 0.6486, 0.5087], ["O", 0.2519, 0.6609, 0.1113], ["Ga", 0.7171, 0.8203, 0.3117], ["O", 0.7746, 0.125, 0.4712], ["O", 0.8987, 0.3488, 0.8643], ["O", 0.3592, 0.8783, 0.1486], ["Be", 0.804, 0.6336, 0.7447], ["Be", 0.3953, 0.7581, 0.6489], ["O", 0.903, 0.9961, 0.1054], ["Be", 0.9751, 0.8028, 0.3265], ["Ga", 0.4376, 0.8015, 0.9068], ["O", 0.2802, 0.8079, 0.932], ["O", 0.8948, 0.5883, 0.8381], ["Ga", 0.8897, 0.5961, 0.2437], ["Ga", 0.411, 0.8449, 0.305], ["O", 0.3144, 0.9311, 0.4055], ["Ga", 0.0634, 0.2017, 0.3461], ["O", 0.4215, 0.3408, 0.6826], ["O", 0.1784, 0.09, 0.3237], ["O", 0.3069, 0.0536, 0.9977], ["O", 0.2618, 0.5292, 0.7215], ["O", 0.6542, 0.7343, 0.1819], ["O", 0.4295, 0.098, 0.2119], ["O", 0.0536, 0.1674, 0.7307], ["O", 0.2189, 0.3371, 0.5728], ["Be", 0.3636, 0.0139, 0.1181], ["Be", 0.9552, 0.4729, 0.8778], ["Be", 0.9469, 0.722, 0.8243], ["O", 0.3984, 0.106, 0.5211], ["Be", 0.8226, 0.8941, 0.6689], ["O", 0.0898, 0.4751, 0.9223], ["O", 0.4702, 0.5046, 0.8637], ["Ga", 0.3382, 0.1163, 0.3619], ["O", 0.7341, 0.5249, 0.228], ["O", 0.0855, 0.6975, 0.806], ["O", 0.3619, 0.2818, 0.3524], ["O", 0.7672, 0.9694, 0.2668], ["O", 0.3979, 0.6682, 0.5414], ["Be", 0.6421, 0.7912, 0.0561], ["Be", 0.3318, 0.6356, 0.4257], ["O", 0.9175, 0.0011, 0.6297], ["Ga", 0.8982, 0.6825, 0.5401], ["Be", 0.0534, 0.4638, 0.2943], ["Ga", 0.1393, 0.9314, 0.4117], ["Be", 0.4875, 0.3421, 0.3814], ["Ga", 0.5923, 0.8058, 0.5251]]}, "structure_after_r2scan": {"lattice_angstrom": [[11.134, -0.066, -0.215], [-0.066, 11.409, -0.048], [-0.215, -0.048, 11.072]], "sites_fractional": [["O", 0.9857, 0.9369, 0.338], ["O", 0.8756, 0.7589, 0.6911], ["O", 0.8476, 0.7482, 0.3973], ["Be", 0.5573, 0.2635, 0.9161], ["Be", 0.2504, 0.8071, 0.0678], ["Ga", 0.5871, 0.965, 0.7416], ["O", 0.4952, 0.9484, 0.8742], ["O", 0.1451, 0.0029, 0.5663], ["Be", 0.7244, 0.2746, 0.4998], ["O", 0.7724, 0.3201, 0.3683], ["Be", 0.697, 0.4022, 0.2862], ["Ga", 0.3112, 0.9814, 0.5997], ["O", 0.5641, 0.4839, 0.6387], ["Be", 0.7395, 0.0028, 0.1236], ["Ga", 0.7751, 0.1691, 0.3029], ["O", 0.5693, 0.7196, 0.9629], ["Ga", 0.7651, 0.2805, 0.7811], ["Ga", 0.182, 0.8263, 0.7887], ["O", 0.9784, 0.5531, 0.3748], ["Be", 0.5001, 0.3795, 0.5701], ["Be", 0.9029, 0.0998, 0.5359], ["Be", 0.9686, 0.1107, 0.107], ["O", 0.726, 0.898, 0.5489], ["Ga", 0.2627, 0.3926, 0.4232], ["O", 0.2087, 0.5495, 0.3919], ["O", 0.6702, 0.6419, 0.7563], ["Be", 0.2815, 0.3924, 0.6919], ["O", 0.9342, 0.1538, 0.241], ["O", 0.322, 0.0585, 0.7515], ["O", 0.4349, 0.6953, 0.772], ["O", 0.2732, 0.8291, 0.6588], ["O", 0.612, 0.0851, 0.6325], ["O", 0.1184, 0.3522, 0.3297], ["O", 0.6257, 0.3407, 0.8291], ["O", 0.702, 0.907, 0.0288], ["Ga", 0.1539, 0.015, 0.962], ["O", 0.7928, 0.3215, 0.6206], ["Be", 0.3751, 0.5757, 0.787], ["Ga", 0.9631, 0.1933, 0.8664], ["Be", 0.6632, 0.5807, 0.6254], ["Ga", 0.5363, 0.2182, 0.1708], ["O", 0.4364, 0.452, 0.4572], ["Be", 0.5215, 0.1572, 0.5559], ["Be", 0.5336, 0.4215, 0.762], ["O", 0.5213, 0.3145, 0.0377], ["O", 0.0601, 0.6467, 0.5697], ["O", 0.006, 0.4306, 0.6633], ["O", 0.8944, 0.8104, 0.9248], ["O", 0.9927, 0.1981, 0.4956], ["Be", 0.401, 0.0485, 0.8824], ["O", 0.3808, 0.6874, 0.3067], ["Ga", 0.446, 0.4562, 0.026], ["Ga", 0.1017, 0.5693, 0.709], ["O", 0.5677, 0.3473, 0.2704], ["Be", 0.6243, 0.6017, 0.1861], ["Be", 0.9045, 0.9969, 0.2511], ["O", 0.808, 0.1408, 0.847], ["O", 0.2821, 0.4325, 0.0285], ["Be", 0.2066, 0.3945, 0.9121], ["O", 0.1029, 0.7654, 0.383], ["O", 0.7348, 0.9113, 0.7818], ["Be", 0.0536, 0.0282, 0.6812], ["O", 0.6856, 0.1425, 0.1581], ["O", 0.1274, 0.8869, 0.0673], ["Be", 0.4893, 0.5728, 0.5249], ["O", 0.571, 0.2746, 0.5018], ["O", 0.0514, 0.1414, 0.004], ["O", 0.4896, 0.5654, 0.1427], ["Be", 0.3748, 0.6366, 0.1796], ["Be", 0.5676, 0.6434, 0.8406], ["O", 0.0369, 0.5137, 0.1659], ["O", 0.8079, 0.5553, 0.6074], ["Be", 0.7764, 0.8854, 0.9102], ["Ga", 0.156, 0.5427, 0.0612], ["O", 0.2407, 0.3156, 0.8096], ["Ga", 0.969, 0.8422, 0.0688], ["O", 0.5634, 0.8628, 0.3697], ["Ga", 0.0685, 0.2849, 0.6216], ["O", 0.4881, 0.8693, 0.6312], ["Ga", 0.3569, 0.2129, 0.7654], ["O", 0.9311, 0.7447, 0.1921], ["Be", 0.8705, 0.4359, 0.6224], ["Be", 0.0958, 0.6356, 0.4335], ["Be", 0.7048, 0.0304, 0.5473], ["O", 0.0968, 0.9613, 0.8117], ["O", 0.4799, 0.1653, 0.8694], ["O", 0.6116, 0.6484, 0.5089], ["O", 0.2579, 0.666, 0.1012], ["Ga", 0.7188, 0.8255, 0.3176], ["O", 0.7704, 0.1247, 0.471], ["O", 0.901, 0.3477, 0.8699], ["O", 0.3635, 0.8802, 0.1464], ["Be", 0.8047, 0.6338, 0.7445], ["Be", 0.3893, 0.7562, 0.6449], ["O", 0.9042, 0.9921, 0.1046], ["Be", 0.9733, 0.7976, 0.3289], ["Ga", 0.4405, 0.8033, 0.9032], ["O", 0.2837, 0.8151, 0.9278], ["O", 0.8978, 0.5868, 0.8384], ["Ga", 0.895, 0.5898, 0.2338], ["Ga", 0.4072, 0.8456, 0.3056], ["O", 0.3119, 0.931, 0.4049], ["Ga", 0.0629, 0.205, 0.3477], ["O", 0.4219, 0.3406, 0.6848], ["O", 0.1739, 0.0923, 0.3252], ["O", 0.3121, 0.0546, 0.9955], ["O", 0.2621, 0.5253, 0.7266], ["O", 0.6599, 0.7337, 0.1863], ["O", 0.4304, 0.0982, 0.2146], ["O", 0.0538, 0.1689, 0.7328], ["O", 0.2154, 0.3396, 0.5736], ["Be", 0.3683, 0.013, 0.1175], ["Be", 0.9566, 0.471, 0.8754], ["Be", 0.9491, 0.7219, 0.8281], ["O", 0.3969, 0.1075, 0.5222], ["Be", 0.8243, 0.8936, 0.6687], ["O", 0.0948, 0.4769, 0.914], ["O", 0.4751, 0.5081, 0.8652], ["Ga", 0.3356, 0.1172, 0.3602], ["O", 0.7362, 0.5206, 0.2236], ["O", 0.0882, 0.6992, 0.813], ["O", 0.3582, 0.279, 0.3504], ["O", 0.7654, 0.9721, 0.2661], ["O", 0.3841, 0.6623, 0.5388], ["Be", 0.6448, 0.7891, 0.0597], ["Be", 0.317, 0.6383, 0.4164], ["O", 0.9164, 0.0023, 0.6287], ["Ga", 0.8993, 0.6806, 0.5422], ["Be", 0.0753, 0.4798, 0.3045], ["Ga", 0.1379, 0.9312, 0.4121], ["Be", 0.4843, 0.34, 0.3796], ["Ga", 0.5902, 0.8045, 0.5258]]}, "run_times": ["r²SCAN and HSE06 on the channel's crystal in our DFT code (8 atoms): 8 s on 16 vCPUs (Intel Xeon).", "melt, quench and vibrations of the glass with PET-MAD, 6 runs (132 atoms): 1,342 to 3,944 s each on 4 vCPUs (AMD EPYC, Intel Xeon).", "r²SCAN relaxation of the glass in our DFT code, 6 runs (132 atoms): 163 to 310 s each on 16 vCPUs (AMD EPYC, Intel Xeon).", "levels of the glass in our DFT code, once with HSE06 and twice with dielectric-dependent PBE0, 6 runs (132 atoms): 235 to 368 s each on 16 vCPUs (AMD EPYC).", "melt and quench of the insulator on the channel with PET-MAD, 10 runs (312 atoms): 1,111 to 2,030 s each on 16 vCPUs (AMD EPYC, Intel Xeon).", "r²SCAN relaxation of the stack in our DFT code, 10 runs (408 atoms): 154 to 511 s each on 16 vCPUs (AMD EPYC, Intel Xeon)."]}